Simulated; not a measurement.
{"formula": "Ag2Cu(SeO3)2", "space_group": "C2/m", "property": "band gap and magnetic moments under pressure", "method": {"name": "r²SCAN+rVV10, from cells of slightly less and more volume with the shape and atoms relaxed, at 0 K", "program": "dft", "known_error": "In our tests of r²SCAN on nine mostly stiff crystals without moments, the gap's dE/d ln V was on average 1.0 eV from the measured one and its dE/dP 7 meV per GPa, though a soft crystal's error per GPa can be many times that, and those tests say nothing of a magnet's slopes."}, "notes": ["The remaining notes are on the crystal's structure and ground state.", "r²SCAN binds monovalent Cu in oxides too weakly against divalent Cu and the metal, by about 0.1 eV for each Cu atom in our test against measurement. So it makes Cu₂O unstable against CuO and Cu, though the real one is stable.", "Without a U, the gap in r²SCAN+rVV10 of a compound with moments on an open d shell can be several times too narrow.", "r²SCAN+rVV10 can choose the wrong magnetic order, or give one to a crystal that really has none."], "caution": "Some of these results are doubtful; see the notes after them.", "structure": {"cell": {"a": 11.188, "b": 5.22, "c": 7.699, "beta": 133.9}, "sites": [["Ag", "4i", 0.3908, 0, 0.2327], ["Cu", "2a", 0, 0, 0], ["Se", "4i", 0.251, 0, 0.6817], ["O", "4i", 0.3524, 0, 0.5961], ["O", "8j", 0.1682, 0.2504, 0.1139]], "relaxed_in": "r²SCAN+rVV10", "starting_structure": "a calculated one from the Alexandria database"}, "values": {"gap_slope_with_pressure_meV_per_GPa": -11.5, "gap_slope_with_log_volume_eV": 0.36, "least_direct_gap_slope_with_log_volume_eV": 0.32, "log_moment_slope_with_log_volume": 0.09, "hydrostatic_bulk_modulus_GPa": 31.6}, "ground_state": {"method": "r²SCAN+rVV10", "program": "dft", "energy_above_hull_meV_per_atom": 59, "band_gap_eV": 1.11, "magnetic_order": "antiferromagnetic", "kind_of_order_is_decided_in_this_method": false}, "notes_on_the_results": {"notes": ["With 2% less and more volume (steps of 0.02 in ln V), and the shape and atoms relaxed, in the same magnetic order, the pressure changes by +0.64 and −0.62 GPa, which is a bulk modulus of 31.6 GPa. Each 1% of volume changes a by −0.13%, b by 0.08% and c by −0.10%, and the angles too.", "The r²SCAN+rVV10 gap changes by −8 meV when squeezed and by +6 meV when stretched, so dE/d ln V is 0.36 eV and dE/dP is −11.5 meV per GPa.", "The least direct gap changes by −9 meV when squeezed and by +4 meV when stretched, so its dE/d ln V is 0.32 eV and its dE/dP is −10.1 meV per GPa. The two sides differ, so that slope is rough.", "The integral of the spin density's size, which is 0.10 μB per atom, changes by −0.20% when squeezed and by +0.17% when stretched, so d ln m/d ln V is 0.09.", "A slope of under 1 eV in the volume is within the method's error, so even its sign is unsure.", "The remaining notes are on the crystal's structure and ground state.", "The crystal's strongest bonds, judged by their lengths, formed layers before its relaxation, and now form a three-dimensional network.", "The magnetic order is undecided, since the lowest states are too close to rank with confidence.", "The gap depends on the order: in r²SCAN+rVV10 and on the same k-points, another state, with a net moment of 1.0 μB per formula unit, has a gap that is 0.07 eV narrower."]}, "run_times": {"this_property": ["r²SCAN+rVV10 relaxation in a fixed cell, 9 runs (22 atoms, 128 k-points, spin-polarised): from 24 s (1 step) to 51 s (6 steps) on 16 vCPUs (AMD EPYC), summing to 5.7 min.", "r²SCAN+rVV10 single point with band energies, 3 runs (22 atoms, 128 k-points, bands at 52 k-points, spin-polarised): 20 to 28 s each on 16 vCPUs (AMD EPYC), summing to 72 s.", "Together these used 1.8 vCPU-hours."]}}